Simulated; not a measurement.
{"series": "Co adatoms at steps of Ru", "what_changes": "the step", "about": "These values are gathered from the members' own records, and the series may have further members that aren't given here. A pair of members is compared in the methods that have both. The methods disagree on it if two put it in opposite orders, each by more than any stated margin, and it's otherwise too close to tell if one is within that margin. Signs are counted likewise. A percentage is null where the mean size is within the margin. Agreement between methods doesn't show that they're right.", "quantities": [{"quantity": "barrier for hopping along the step's foot, in eV", "methods_and_checks": ["Plane-wave PAW in the DFT code. Sites and paths were searched on a learned potential that was corrected to each member's first method, and were converged in every semilocal one, while any hybrid's values are single points. The steps lie only four to six rows apart, and wider terraces weren't tried. That, the slab's thinness and its k-mesh can each move a small value by a large part of itself. A barrier for hopping is the highest saddle on the lowest route that was found from the adatom's lowest site to a copy of it, less that site's energy. Against 5 measured barriers along steps, r²SCAN+rVV10's median error is 35% (0.27 eV), and against 10 measured Ehrlich–Schwoebel barriers it is 0.15 eV (120% of their mean size), with 0.68 eV the worst. PBEsol's are 39% and 136%, and RPBE's 30% and 98%. Always guessing the median measured value would err by 18% and 0.05 eV (44%), so both miss our marks. It was noticed afterwards that one measured descent probably counts from a trap at the step's brink. Counted so, r²SCAN+rVV10's median error falls to 0.10 eV (85%), which still misses. Real steps have kinks, at which descent can be easier."], "members": [{"member": "a B step (with a triangular microfacet) of Ru(0001)", "note": "Its own record lists a doubt.", "PBEsol": 0.539, "r²SCAN+rVV10": 0.521, "RPBE": 0.452}, {"member": "an A step (with a square microfacet) of Ru(0001)", "note": "Its own record lists a doubt.", "PBEsol": 0.925, "r²SCAN+rVV10": 0.695, "RPBE": 0.765}], "agreement": {"margin": 0.02, "all methods": {"on_each_member's_sign": {"agree": 2, "disagree": 0}, "on_each_pair's_order": {"agree": 1, "disagree": 0}}, "r²SCAN+rVV10 against PBEsol": {"on_each_member's_sign": {"agree": 2, "disagree": 0}, "on_each_pair's_order": {"agree": 1, "disagree": 0}, "mean_difference": -0.124, "mean_absolute_difference_as_percent_of_the_mean_size": 16.9, "mean_absolute_difference_in_changes_between_members_as_percent_of_their_mean_size": 54.9}, "RPBE against PBEsol": {"on_each_member's_sign": {"agree": 2, "disagree": 0}, "on_each_pair's_order": {"agree": 1, "disagree": 0}, "mean_difference": -0.124, "mean_absolute_difference_as_percent_of_the_mean_size": 16.9, "mean_absolute_difference_in_changes_between_members_as_percent_of_their_mean_size": 18.9}}}, {"quantity": "Ehrlich–Schwoebel barrier, by a hop, in eV", "methods_and_checks": ["Plane-wave PAW in the DFT code. Sites and paths were searched on a learned potential that was corrected to each member's first method, and were converged in every semilocal one, while any hybrid's values are single points. The steps lie only four to six rows apart, and wider terraces weren't tried. That, the slab's thinness and its k-mesh can each move a small value by a large part of itself. An Ehrlich–Schwoebel barrier is the descent's saddle less that of the terrace's hop. Against 5 measured barriers along steps, r²SCAN+rVV10's median error is 35% (0.27 eV), and against 10 measured Ehrlich–Schwoebel barriers it is 0.15 eV (120% of their mean size), with 0.68 eV the worst. PBEsol's are 39% and 136%, and RPBE's 30% and 98%. Always guessing the median measured value would err by 18% and 0.05 eV (44%), so both miss our marks. It was noticed afterwards that one measured descent probably counts from a trap at the step's brink. Counted so, r²SCAN+rVV10's median error falls to 0.10 eV (85%), which still misses. Real steps have kinks, at which descent can be easier."], "members": [{"member": "a B step (with a triangular microfacet) of Ru(0001)", "note": "Its own record lists a doubt.", "PBEsol": 0.469, "r²SCAN+rVV10": 0.552, "RPBE": 0.42}, {"member": "an A step (with a square microfacet) of Ru(0001)", "note": "Its own record lists a doubt.", "PBEsol": 0.543, "r²SCAN+rVV10": 0.481, "RPBE": 0.411}], "agreement": {"margin": 0.02, "all methods": {"on_each_member's_sign": {"agree": 2, "disagree": 0}, "on_each_pair's_order": {"agree": 0, "disagree": 1}}, "r²SCAN+rVV10 against PBEsol": {"on_each_member's_sign": {"agree": 2, "disagree": 0}, "on_each_pair's_order": {"agree": 0, "disagree": 1}, "mean_difference": 0.0105, "mean_absolute_difference_as_percent_of_the_mean_size": 14.3, "mean_absolute_difference_in_changes_between_members_as_percent_of_their_mean_size": 195.9}, "RPBE against PBEsol": {"on_each_member's_sign": {"agree": 2, "disagree": 0}, "on_each_pair's_order": {"agree": 0, "disagree": 0, "too_close_to_tell": 1}, "mean_difference": -0.0905, "mean_absolute_difference_as_percent_of_the_mean_size": 17.9, "mean_absolute_difference_in_changes_between_members_as_percent_of_their_mean_size": 112.2}}}, {"quantity": "Ehrlich–Schwoebel barrier, by exchange, in eV", "methods_and_checks": ["Plane-wave PAW in the DFT code. Sites and paths were searched on a learned potential that was corrected to each member's first method, and were converged in every semilocal one, while any hybrid's values are single points. The steps lie only four to six rows apart, and wider terraces weren't tried. That, the slab's thinness and its k-mesh can each move a small value by a large part of itself. An Ehrlich–Schwoebel barrier is the descent's saddle less that of the terrace's hop. Against 5 measured barriers along steps, r²SCAN+rVV10's median error is 35% (0.27 eV), and against 10 measured Ehrlich–Schwoebel barriers it is 0.15 eV (120% of their mean size), with 0.68 eV the worst. PBEsol's are 39% and 136%, and RPBE's 30% and 98%. Always guessing the median measured value would err by 18% and 0.05 eV (44%), so both miss our marks. It was noticed afterwards that one measured descent probably counts from a trap at the step's brink. Counted so, r²SCAN+rVV10's median error falls to 0.10 eV (85%), which still misses. Real steps have kinks, at which descent can be easier."], "members": [{"member": "a B step (with a triangular microfacet) of Ru(0001)", "note": "Its own record lists a doubt.", "PBEsol": 0.671, "r²SCAN+rVV10": 0.719, "RPBE": 0.645}, {"member": "an A step (with a square microfacet) of Ru(0001)", "note": "Its own record lists a doubt.", "PBEsol": 0.521, "r²SCAN+rVV10": 0.621, "RPBE": 0.525}], "agreement": {"margin": 0.02, "all methods": {"on_each_member's_sign": {"agree": 2, "disagree": 0}, "on_each_pair's_order": {"agree": 1, "disagree": 0}}, "r²SCAN+rVV10 against PBEsol": {"on_each_member's_sign": {"agree": 2, "disagree": 0}, "on_each_pair's_order": {"agree": 1, "disagree": 0}, "mean_difference": 0.074, "mean_absolute_difference_as_percent_of_the_mean_size": 12.4, "mean_absolute_difference_in_changes_between_members_as_percent_of_their_mean_size": 34.7}, "RPBE against PBEsol": {"on_each_member's_sign": {"agree": 2, "disagree": 0}, "on_each_pair's_order": {"agree": 1, "disagree": 0}, "mean_difference": -0.011, "mean_absolute_difference_as_percent_of_the_mean_size": 2.5, "mean_absolute_difference_in_changes_between_members_as_percent_of_their_mean_size": 20.0}}}, {"quantity": "energy at the step's foot, from the terrace, in eV", "methods_and_checks": ["Plane-wave PAW in the DFT code. Sites and paths were searched on a learned potential that was corrected to each member's first method, and were converged in every semilocal one, while any hybrid's values are single points. The steps lie only four to six rows apart, and wider terraces weren't tried. That, the slab's thinness and its k-mesh can each move a small value by a large part of itself. It is negative where the step's foot binds the adatom more strongly than the terrace does. It wasn't checked against measurements."], "members": [{"member": "a B step (with a triangular microfacet) of Ru(0001)", "note": "Its own record lists a doubt.", "PBEsol": -0.583, "r²SCAN+rVV10": -0.663, "RPBE": -0.467}, {"member": "an A step (with a square microfacet) of Ru(0001)", "note": "Its own record lists a doubt.", "PBEsol": -0.987, "r²SCAN+rVV10": -1.003, "RPBE": -0.828}], "agreement": {"margin": 0.02, "all methods": {"on_each_member's_sign": {"agree": 2, "disagree": 0}, "on_each_pair's_order": {"agree": 1, "disagree": 0}}, "r²SCAN+rVV10 against PBEsol": {"on_each_member's_sign": {"agree": 2, "disagree": 0}, "on_each_pair's_order": {"agree": 1, "disagree": 0}, "mean_difference": -0.048, "mean_absolute_difference_as_percent_of_the_mean_size": 6.1, "mean_absolute_difference_in_changes_between_members_as_percent_of_their_mean_size": 15.8}, "RPBE against PBEsol": {"on_each_member's_sign": {"agree": 2, "disagree": 0}, "on_each_pair's_order": {"agree": 1, "disagree": 0}, "mean_difference": 0.137, "mean_absolute_difference_as_percent_of_the_mean_size": 17.5, "mean_absolute_difference_in_changes_between_members_as_percent_of_their_mean_size": 10.6}}}, {"quantity": "adsorption energy at the step's foot, in eV", "methods_and_checks": ["Plane-wave PAW in the DFT code. Sites and paths were searched on a learned potential that was corrected to each member's first method, and were converged in every semilocal one, while any hybrid's values are single points. The steps lie only four to six rows apart, and wider terraces weren't tried. That, the slab's thinness and its k-mesh can each move a small value by a large part of itself. An adsorption energy is from the clean slab and the free atom, and is negative where the atom binds. Against 26 measured adsorption energies of metal atoms, nearly all on metals, r²SCAN+rVV10's median error is 26% (0.53 eV; always guessing the measured median gives 15%), and it binds too strongly in 21. That misses our mark of 10%."], "members": [{"member": "a B step (with a triangular microfacet) of Ru(0001)", "note": "Its own record lists a doubt.", "PBEsol": -5.307, "r²SCAN+rVV10": -4.638, "RPBE": -3.942}, {"member": "an A step (with a square microfacet) of Ru(0001)", "note": "Its own record lists a doubt.", "PBEsol": -5.707, "r²SCAN+rVV10": -4.939, "RPBE": -4.287}], "agreement": {"margin": 0.02, "all methods": {"on_each_member's_sign": {"agree": 2, "disagree": 0}, "on_each_pair's_order": {"agree": 1, "disagree": 0}}, "r²SCAN+rVV10 against PBEsol": {"on_each_member's_sign": {"agree": 2, "disagree": 0}, "on_each_pair's_order": {"agree": 1, "disagree": 0}, "mean_difference": 0.719, "mean_absolute_difference_as_percent_of_the_mean_size": 13.0, "mean_absolute_difference_in_changes_between_members_as_percent_of_their_mean_size": 24.7}, "RPBE against PBEsol": {"on_each_member's_sign": {"agree": 2, "disagree": 0}, "on_each_pair's_order": {"agree": 1, "disagree": 0}, "mean_difference": 1.39, "mean_absolute_difference_as_percent_of_the_mean_size": 25.3, "mean_absolute_difference_in_changes_between_members_as_percent_of_their_mean_size": 13.7}}}]}